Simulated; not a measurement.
{"formula": "K2Li(NH2)3", "space_group": "P4_2/m", "property": "electronic permittivity and Born charges", "method": {"name": "HSE06 perturbation theory, with the ions held, on the structure from r²SCAN", "program": "dft", "known_error": "In our tests of HSE06 on 19 crystals without moments, the electronic permittivity was typically 2% from the measured one, and at worst 35% too low, but no tested crystal was molecular or hydrogen-bonded."}, "notes": ["The indices and the reflectance, at normal incidence, hold well below the gap and above the vibrations, and the polarisability is by Clausius and Mossotti's relation. A single permittivity is a mean over directions, and the single index and the reflectance follow from the mean electronic permittivity. The principal indices are listed lowest first, and the birefringence is their spread.", "Tensors have x along a and y in the plane of a and b, and a Born tensor is that of the atom at its site's listed position, with a row for each direction of the field. An element's sites are numbered in the structure's order.", "The structure's stability wasn't tested in HSE06.", "The remaining notes are on the crystal's structure and ground state.", "The gap in r²SCAN is typically 20 to 30% too narrow, by our tests."], "values": {"electronic_permittivity": 2.45, "refractive_index": 1.56, "principal_refractive_indices": [1.55, 1.573, 1.573], "birefringence": 0.023, "reflectance_below_the_gap": 0.049, "electronic_polarisability_Å3_per_formula_unit": 10.6, "electronic_permittivity_tensor": [[2.47, 0, 0], [0, 2.47, 0], [0, 0, 2.4]], "born_charges_e": [{"site": "K1", "mean": 1.04, "tensor": [[1.1, 0.06, 0], [0.07, 1.08, 0], [0, 0, 0.94]]}, {"site": "K2", "mean": 1.08, "tensor": [[1.04, -0.03, 0], [0.03, 1.04, 0], [0, 0, 1.14]]}, {"site": "K3", "mean": 1.11, "tensor": [[1.19, -0.08, 0], [-0.08, 1.06, 0], [0, 0, 1.07]]}, {"site": "Li", "mean": 0.95, "tensor": [[0.89, 0.04, 0], [0.03, 0.97, 0], [0, 0, 0.99]]}, {"site": "N1", "mean": -1.21, "tensor": [[-1.59, 0.2, 0], [0.2, -1.05, 0], [0, 0, -1.0]]}, {"site": "N2", "mean": -1.18, "tensor": [[-1.0, 0.01, 0.04], [0, -1.24, -0.29], [0.05, -0.31, -1.29]]}, {"site": "H1", "mean": 0.07, "tensor": [[-0.19, -0.12, 0.05], [-0.12, 0.2, 0.1], [0.06, 0.08, 0.21]]}, {"site": "H2", "mean": 0.06, "tensor": [[0.12, 0.11, -0.12], [0.13, 0.02, 0.25], [-0.14, 0.26, 0.03]]}, {"site": "H3", "mean": 0.09, "tensor": [[0, 0.09, -0.18], [0.08, 0.29, 0.01], [-0.21, 0.07, 0]]}]}, "structure": {"cell": {"a": 6.843, "c": 11.667}, "sites": [["K", "2a", 0, 0, 0], ["K", "2f", 0.5, 0.5, 0.25], ["K", "4i", 0, 0.5, 0.1531], ["Li", "4j", 0.3613, 0.3503, 0], ["N", "4j", 0.2979, 0.6457, 0], ["N", "8k", 0.1968, 0.7157, 0.3511], ["H", "8k", 0.0648, 0.6563, 0.3731], ["H", "8k", 0.1585, 0.8181, 0.2913], ["H", "8k", 0.2635, 0.3231, 0.4319]], "relaxed_in": "r²SCAN", "starting_structure": "a measured one from the Crystallography Open Database"}, "ground_state": {"method": "r²SCAN", "program": "dft", "energy_above_hull_meV_per_atom": 2, "magnetic_order": "none"}, "run_times": {"this_property": ["HSE06 single point (48 atoms, 8 k-points): 15 s on 16 vCPUs (AMD EPYC).", "HSE06 DFPT permittivity and Born charges with their ground state (48 atoms, 8 k-points, further k-points of its own for the field's response): 73 s on 32 vCPUs (Intel Xeon).", "Together these used 43 vCPU-minutes."]}}